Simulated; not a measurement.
{"formula": "SrMgSb2", "space_group": "Pnma", "property": "optical response and colour of a metal", "method": {"name": "r²SCAN+rVV10", "program": "dft", "known_error": "In our tests on 21 metals, its reflectance near 633 nm missed the measured one by 4 percentage points in the median, but by 19 to 28 in copper, TiN and AuAl₂, and in an earlier test by 38 in VN."}, "notes": ["The spectrum is that of independent particles, without local fields or spin–orbit coupling. The free electrons' damping isn't calculated, but taken as 0.1 eV. The transitions between bands are smeared by 0.1 eV, and their lifetimes, which would smooth peaks and dips, are left out.", "A reflectance is a flat surface's at normal incidence, and the colour is that of its mirror reflection in daylight. They and ε are means over polarisations. The film is free-standing and has that mean ε, and the sunlight is AM1.5G. The sphere is far smaller than the wavelength, and a value for a range is a mean over photon energy. The dip is the lowest clear local minimum from 390 to 750 nm, and its place is only rough."], "caution": "Some of these results are doubtful; see the notes after them.", "values": {"unscreened_plasma_energy_of_free_electrons_eV": null, "polarisation_of_plasmon_and_onset": "none, as they are those of the mean ε", "lowest_plasmon_eV": null, "interband_onset_eV": null, "reflectance_percent": {"450 nm": 35, "550 nm": 33, "633 nm": 38, "650 nm": 40}, "permittivity_at_633_nm": {"ε1": 5.2, "ε2": 8.1}, "dip_in_reflectance": {"wavelength_nm": 490, "reflectance_percent": 32}, "interband_ε2": {"0.5 eV": 15, "0.75 eV": 18, "1 eV": 14, "1.25 eV": 12, "1.5 eV": 15, "2 eV": 7.8, "3 eV": 14, "5 eV": 8.5}, "colour_CIELAB": {"L*": 65, "a*": 6, "b*": -2, "C*": 6}, "sunlight_absorbed_by_an_opaque_piece_percent": 59, "daylight_through_a_10_nm_film_percent": 49, "width_of_hyperbolic_range_eV": 0.0, "absorption_of_a_small_sphere_in_water_um2_per_um3": {"400 to 700 nm": 11, "700 to 1350 nm": 3.8}, "mean_interband_ε2_from_800_to_2500_nm": 15}, "structure": {"cell": {"a": 23.613, "b": 4.469, "c": 4.52}, "sites": [["Sr", "4c", 0.11, 0.25, 0.2228], ["Mg", "4c", 0.2503, 0.25, 0.7228], ["Sb", "4c", 0.0015, 0.25, 0.7137], ["Sb", "4c", 0.3257, 0.25, 0.2228]], "relaxed_in": "r²SCAN+rVV10", "starting_structure": "a calculated one from the Alexandria database"}, "ground_state": {"method": "r²SCAN+rVV10", "program": "dft", "energy_above_hull_meV_per_atom": 21, "magnetic_order": "none"}, "notes_on_the_results": {"notes": ["In this method it is a semimetal, whose few free carriers depend on how the Fermi level is smeared. Their plasma energy comes out about 0.8 eV (0.1 along a, 1.3 along b and 0.5 along c), which is too rough to count as a value, and the plasmon gets none either.", "Up to 8 eV, the mean ε₂ of the transitions between bands has local peaks of 18 at 0.7 eV, 17 at 1.6 eV and 16 at 3.7 eV. It is already over 1 at 0.3 eV, the lowest energy that is looked at, so no onset is given.", "At 633 nm, by axis, ε is 14 + 3.3i along a, 0.86 + 7.9i along b and 0.98 + 13i along c. Depending on the polarisation, it reflects 34% along a, 36% along b and 45% along c, a contrast of 11 points.", "Between 0.5 and 5 eV, a small sphere of it in water absorbs with its most prominent peak at 2.08 eV, where its cross-section for each volume is 13 μm² per μm³ and ε is 2.3 + 7.0i for the polarisation that absorbs most. By 5 eV that cross-section has risen further, to 54. The sphere's plasmon needs ε₁ near −3.5 and a small ε₂.", "From 1.61 eV to 1.90 eV, ε₁ is negative for one polarisation and positive for another, and that is the widest of several such stretches. But to count as hyperbolic it has to be larger in size than ε₂ in both, and no such range is 0.05 eV wide. Within that stretch it comes nearest at 1.76 eV, where ε is 13 + 2.0i along a, −2.8 + 12i along b and −1.6 + 21i along c.", "The remaining notes are on the crystal's structure and ground state.", "The ground state's bands, in r²SCAN+rVV10, touch or overlap only slightly, and that functional can close a real gap."]}, "run_times": {"this_property": ["r²SCAN+rVV10 single point with independent-particle optics (16 atoms, 64 k-points, 16-point k-mesh for the optics, 249 bands, k·p interpolation between the k-points): 5.0 min on 4 vCPUs (AMD EPYC)."]}}